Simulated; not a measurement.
{"formula": "As2O2Cl6", "space_group": "P2_1/c", "property": "spin–orbit splittings at the band edges", "method": {"name": "r²SCAN with spin–orbit coupling", "program": "dft", "known_error": "In our tests on 11 semiconductors with no atom heavier than tellurium, r²SCAN's split-off energies were typically 5% under the measured ones (in Carrier and Wei, arXiv:cond-mat/0403409), while its gaps are usually too narrow, and its spin splittings have had only one test against measurement (Sakano et al., arXiv:1205.3005)."}, "notes": ["The bands, and so the gap, were made self-consistent with spin–orbit coupling, with no atom moved.", "The crystal has an inversion, which with time reversal keeps every level twofold, so no band's spins are split.", "Coordinates of k are in the reciprocal axes of the conventional cell.", "The remaining notes are on the crystal's structure and ground state.", "In a crystal of molecules, the gap in r²SCAN+rVV10 was typically 35 to 45% narrower than by G₀W₀ in our tests."], "caution": "The crystal's structure or ground state is in some doubt; see the notes after the results.", "values": {"r²SCAN_gap_without_the_coupling_eV": 3.05, "r²SCAN_gap_with_the_coupling_eV": 3.04, "valence_top_at": "near k = (0.08, 0.5, −0.08)", "conduction_bottom_at": "Γ", "valence_spin_splitting_meV": 0, "valence_spin_splitting_coefficient_α_eV_Å": 0, "conduction_spin_splitting_meV": 0, "conduction_spin_splitting_coefficient_α_eV_Å": 0}, "structure": {"cell": {"a": 8.041, "b": 6.065, "c": 10.181, "beta": 112.21}, "sites": [["As", "4e", 0.1602, 0.0597, 0.4884], ["O", "4e", 0.0211, 0.6925, 0.9938], ["Cl", "4e", 0.1552, 0.5407, 0.7866], ["Cl", "4e", 0.2963, 0.1242, 0.9901], ["Cl", "4e", 0.3819, 0.5724, 0.1625]], "relaxed_in": "r²SCAN+rVV10", "starting_structure": "a calculated one from the Materials Project"}, "ground_state": {"method": "r²SCAN+rVV10", "program": "dft", "energy_above_hull_meV_per_atom": 0, "magnetic_order": "none"}, "notes_on_the_results": {"notes": ["Without the coupling, neither edge is a threefold level that lies clear of the other bands, so no split-off energy is given.", "The remaining notes are on the crystal's structure and ground state.", "Learned potentials relaxed some other structures of this formula and put them higher, and DFT didn't calculate them, so one may still be lower."]}, "run_times": {"this_property": ["r²SCAN single point (20 atoms, 24 k-points): 13 s on 4 vCPUs (AMD EPYC).", "r²SCAN single point (20 atoms, 100 k-points): 10 s on 16 vCPUs (AMD EPYC).", "r²SCAN single point with band energies, 2 runs (20 atoms, 24 k-points): 7 s (bands at 27 k-points) and 16 s (bands at 62 k-points) on 16 vCPUs (AMD EPYC).", "r²SCAN+SOC single point with band energies (20 atoms, 24 k-points, with a search for the band edges over many further k-points): 19 s on 16 vCPUs (AMD EPYC).", "Together these used 15 vCPU-minutes."]}}